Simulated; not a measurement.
{"formula": "CaHfBi2", "space_group": "R3m", "property": "optical response and colour of a metal", "method": {"name": "r²SCAN+rVV10", "program": "dft", "known_error": "In our tests on 21 metals, its reflectance near 633 nm missed the measured one by 4 percentage points in the median, but by 19 to 28 in copper, TiN and AuAl₂, and in an earlier test by 38 in VN."}, "notes": ["The spectrum is that of independent particles, without local fields or spin–orbit coupling. The free electrons' damping isn't calculated, but taken as 0.1 eV. The transitions between bands are smeared by 0.1 eV, and their lifetimes, which would smooth peaks and dips, are left out.", "A reflectance is a flat surface's at normal incidence, and the colour is that of its mirror reflection in daylight. They and ε are means over polarisations. The film is free-standing and has that mean ε, and the sunlight is AM1.5G. The sphere is far smaller than the wavelength, and a value for a range is a mean over photon energy. The dip is the lowest clear local minimum from 390 to 750 nm, and its place is only rough.", "The lowest plasmon is taken as the first energy at which ε₁ rises through zero with an ε₂ under 2, or under 5 if that zero is sharp. The strongest peak of energy loss can lie far higher. Over 8 eV ε₁ often grazes zero, so the plasmon can be many eV wide, and another zero could have counted. Its energy hasn't been tested against measurement."], "values": {"unscreened_plasma_energy_of_free_electrons_eV": 2.79, "least_unscreened_plasma_energy_over_polarisations_eV": 2.69, "polarisation_of_plasmon_and_onset": "none, as they are those of the mean ε", "lowest_plasmon_eV": 14.0, "interband_onset_eV": null, "reflectance_percent": {"450 nm": 39, "550 nm": 38, "633 nm": 36, "650 nm": 37}, "permittivity_at_633_nm": {"ε1": 6.2, "ε2": 9.0}, "dip_in_reflectance": {"wavelength_nm": 600, "reflectance_percent": 36}, "interband_ε2": {"0.5 eV": 10, "0.75 eV": 11, "1 eV": 24, "1.25 eV": 21, "1.5 eV": 16, "2 eV": 9.0, "3 eV": 13, "5 eV": 11}, "colour_CIELAB": {"L*": 68, "a*": -1, "b*": -3, "C*": 3}, "sunlight_absorbed_by_an_opaque_piece_percent": 56, "daylight_through_a_10_nm_film_percent": 38, "width_of_hyperbolic_range_eV": 0.0, "absorption_of_a_small_sphere_in_water_um2_per_um3": {"400 to 700 nm": 13, "700 to 1350 nm": 6.4}, "mean_interband_ε2_from_800_to_2500_nm": 17}, "structure": {"cell": {"a": 4.264, "c": 22.689}, "sites": [["Ca", "3a", 0, 0, 0], ["Hf", "3a", 0, 0, 0.1696], ["Bi", "3a", 0, 0, 0.576], ["Bi", "3a", 0, 0, 0.7604]], "relaxed_in": "r²SCAN+rVV10", "starting_structure": "a calculated one from the Alexandria database"}, "ground_state": {"method": "r²SCAN+rVV10", "program": "dft", "energy_above_hull_meV_per_atom": 55, "magnetic_order": "none"}, "notes_on_the_results": {"notes": ["The free electrons' plasma energy is 2.79 eV (2.8 across c and 2.7 along c). The mean ε₁ first rises through zero at 0.59 eV, but with an ε₂ of 12 that is too damped to count as a plasmon. The lowest zero that is sharp, or has little loss, is the plasmon at 14.00 eV.", "Up to 8 eV, the mean ε₂ of the transitions between bands has local peaks of 25 at 1.1 eV and 15 at 3.2 eV. It is already over 1 at 0.3 eV, the lowest energy that is looked at, so no onset is given. A clear window, in which it stays under 1 just above the plasmon, is looked for only where the plasmon lies under 5 eV.", "At 633 nm, depending on the polarisation, it reflects 35% across c and 38% along c, a contrast of 2 points by the unrounded values.", "Between 0.5 and 5 eV, a small sphere of it in water absorbs with its most prominent peak at 1.78 eV, where its cross-section for each volume is 13 μm² per μm³ and ε is 0.24 + 10i for the polarisation that absorbs most. By 5 eV that cross-section has risen further, to 46. The sphere's plasmon needs ε₁ near −3.5 and a small ε₂.", "From 3.97 eV to 4.60 eV, ε₁ is negative for one polarisation and positive for another, and that is the widest of several such stretches. But to count as hyperbolic it has to be larger in size than ε₂ in both, and no such range is 0.05 eV wide. Within that stretch it comes nearest at 4.40 eV, where ε is 0.72 + 10i across c and −0.41 + 11i along c.", "The remaining notes are on the crystal's structure and ground state.", "The crystal lies 55 meV per atom above another structure of this formula, one built by analogy with a form of CaHfSb₂, in space group R-3m."]}, "run_times": {"this_property": ["r²SCAN+rVV10 single point with independent-particle optics (4 atoms, 500 k-points, 77 bands, k·p interpolation between the k-points): 62 s on 4 vCPUs (Intel Xeon)."]}}